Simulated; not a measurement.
{"formula": "Sr2ZnIn", "space_group": "P4/mmm", "property": "relaxed structure and formation energy", "method": {"name": "r²SCAN", "program": "dft", "known_error": "On alloys and other crystals with few anions or none in our tests, it missed measured formation enthalpies by 0.05 eV per atom and volumes by 1.5% on average. Its competing phases and elements may have used any of our builds. Put on one zero, their energies agreed within 0.13 meV per atom in nine of ten, but about one magnetic run in fifty ended in another state."}, "notes": ["A learned potential took the relaxation's first steps, and DFT finished it. No distortion of lower symmetry was looked for, except any that an order of spins or orbitals brings, so the crystal may be unstable against one.", "The hull is built from a list of measured and predicted phases of these elements, in the same method. Most of those were relaxed by a learned potential and then loosely by DFT, which in a few left the potential's cell as it was.", "The states at the Fermi level are averaged over about 0.1 eV.", "The formation energy is relative to fcc Sr (ferromagnetic in r²SCAN, unlike the real metal; the moments lower that metal by about 8 meV per Sr atom), hcp Zn and tetragonal In."], "caution": "Some of these results are doubtful; see the notes after them.", "values": {"formation_energy_eV_per_atom": -0.354, "energy_above_hull_meV_per_atom": 41, "cohesive_energy_eV_per_atom": 2.22, "band_gap_eV": 0.0, "states_at_fermi_level_per_eV_per_atom": 0.63, "unenhanced_sommerfeld_coefficient_mJ_per_K2_per_mol_of_atoms": 1.48, "density_g_per_cm3": 4.7, "volume_Å3_per_atom": 31.38, "magnetic_order": "none", "dimensions_of_bonding": 3, "is_polar": false, "nearest_neighbours_Å": {"Sr–Zn": 3.38, "Sr–In": 3.51}, "neighbours": {"Sr": "4 Zn at 3.38 Å, 4 In at 3.51 Å and 5 Sr (1 at 3.87 and 4 at 3.92 Å)", "Zn": "8 Sr at 3.38 Å [cube]", "In": "8 Sr at 3.51 Å"}, "shortest_distances_of_other_pairs_Å": {"Zn–Zn": 3.92, "In–In": 3.92}, "lowest_mixture_of_other_formulas": [{"formula": "Sr3In2", "space_group": "C2/c", "share_of_atoms": 0.625, "formation_energy_eV_per_atom": -0.484, "structure_is_by_analogy": true}, {"formula": "SrZn2", "space_group": "Imma", "share_of_atoms": 0.375, "formation_energy_eV_per_atom": -0.246, "structure_is_from": "the Materials Project"}], "energy_above_that_mixture_meV_per_atom": 41}, "structure": {"cell": {"a": 3.923, "c": 8.156}, "sites": [["Sr", "2g", 0, 0, 0.237], ["Zn", "1c", 0.5, 0.5, 0], ["In", "1d", 0.5, 0.5, 0.5]], "relaxed_in": "r²SCAN", "before_relaxation": {"source": "a calculated one from the Alexandria database", "space_group": "Pmmm", "cell": {"a": 3.892, "b": 4.023, "c": 8.158}, "sites": [["Sr", "2q", 0, 0, 0.2377], ["Zn", "1f", 0.5, 0.5, 0], ["In", "1h", 0.5, 0.5, 0.5]]}}, "notes_on_the_results": {"notes": ["The crystal's relaxation began in space group Pmmm with 4 atoms in the primitive cell, and ended within 0.03 Å of the higher symmetry of space group P4/mmm.", "Another structure of this formula, one from the Materials Project in space group Fm-3m, lies 1 meV per atom below the crystal, which counts as a tie, and has nearly the same volume.", "No lower state came from starting with parallel or opposed spins. The first, coarse run had moments, which died in the relaxation."]}, "run_times": {"relaxation_and_ground_state": ["The learned potential PET-MAD, first guess at the structure, which DFT may not use (4 atoms): 13 s on 4 vCPUs (AMD EPYC).", "r²SCAN single point, 10 runs: from 5 s (4 atoms, 294 k-points, light settings) to 20 s (8 atoms, 196 k-points, spin-polarised, light settings) on 4 vCPUs (Intel Xeon), summing to 2.0 min.", "r²SCAN relaxation, 3 runs (4 atoms): from 11 s (1,690 k-points, 5 steps) to 14 s (294 k-points, spin-polarised, 7 steps) on 16 vCPUs (Intel Xeon), summing to 37 s.", "r²SCAN single point with band energies (4 atoms, 384 k-points, bands at 178 k-points): 14 s on 4 vCPUs (Intel Xeon).", "Together these used 20 vCPU-minutes."]}}